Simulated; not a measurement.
{"step": "W((CH3)3CN)2(N(CH3)2)2* → W(CH3C(CH2)(CH3)N)((CH3)3CN)(N(CH3)2)2* + H*", "face": "W(110)", "about": "Part of a network of reactions for the thermal atomic layer deposition of W on itself. The slab was cut from the crystal at rev-vdW-DF2's lattice (a = 3.172 Å), and is 6.7 Å thick, with its lowest 50% of atoms held. In rev-vdW-DF2's tests of this slab with Cl, CO and an adatom, a finer k-mesh than the energies' moved an energy of adsorption by up to 0.04 eV (2.1%), a wider cell (where the site was the same) by 0.010 eV (0.5%), and more held layers by 0.02 eV (0.8%), where the percentages are of those energies' mean size.", "method": "Plane-wave PAW DFT in our DFT code. rev-vdW-DF2 made the structures and vibrations, from starts that learned potentials proposed, and r²SCAN+rVV10, optB88-vdW and RPBE are single points on those structures. optB88-vdW is close kin to rev-vdW-DF2, so their agreement shows little, and RPBE has no dispersion, so it binds large fragments too weakly. A star marks what is adsorbed. Each fragment is alone in its cell on a clean face, where a film that grows is crowded and rough. Energies are electronic, with no zero-point energy unless they say so. The slab is W100, with its lowest 50 atoms held, in a cell of 1.78 nm² by 25 Å, with a dipole correction. Its k-mesh is 2×2 shifted for structures and 3×3 shifted for energies, which are extrapolated from a Gaussian smearing of 0.2 eV. Each energy had a search for lower electronic states. rev-vdW-DF2's also tested for a magnet, and the other methods have spin only where it found one. Wavenumbers are with the slab held still, so by the reduced mass the stretch of a bond to one of its atoms is too low, by up to about half where that atom is much the lighter. Reactants and products are each at their lowest found, and apart, from runs that aren't among those timed here. For a metal complex that any cycle doses, a whole silane, H2, O2, O3 and N2O, that is only among the forms in which it lands from the gas. Free molecules and solids were relaxed in rev-vdW-DF2 too, in cells and meshes of their own, and each method has one cutoff for them and the slab. Atoms count as bonded within 1.22 times the sum of their covalent radii plus 0.1 Å, and hollows of different stacking aren't told apart.", "search": "The learned potential PET-MAD began 18 scans and 40 guesses with the bonds half made, and refined the lowest, which it also tried at 24 other places. Another learned potential climbed from 32 copies of the lowest tops. DFT tried 4 of the lowest paths, and a lower one may exist. Moves between sites and conformers are taken to be faster than the step. One calculator jumped between all these structures, which is the likely cause of any warning on its trajectory's energy.", "known_errors": ["Against 15 barriers of small molecules on Ru, Rh, Ir and NiAl, derived from measurements (three are those of functionals that match molecular beams, one of them RPBE), the mean absolute error was 0.41 eV (46% of the mean size) in rev-vdW-DF2, 0.50 (55%) in r²SCAN+rVV10, 0.35 (39%) in optB88-vdW and 0.16 (18%) in RPBE. On average rev-vdW-DF2 put the 7 from the gas 0.56 eV (77%) too low, the 5 splittings on the surface 0.29 eV (31%) too low and the 3 recombinations 0.28 eV (22%) too high. In rev-vdW-DF2, 29 differences between them of over 0.2 eV (0.87 on average) were 58% off, and 86% had the right sign. So rev-vdW-DF2 missed our pass mark (0.2 eV and 25%, with differences under 50% off and 85% right in sign). RPBE met it. Trends between faces are barely tested. No measured case had a halogen, a precursor or a large ligand, or was on Mo or a silicide.", "In all 26 whole reactions that were checked against tabulated enthalpies (of metal halides, carbonyls and RuO₄), all four methods put the way from the gaseous precursor to the film too far uphill, by a mean 1.6 to 1.9 eV a molecule (47% to 57% of the mean size). Their spread doesn't show this error, and how it's shared among the steps is unknown.", "A random 162 steps were searched again on PET-MAD alone, about three times as hard and from another seed. In rev-vdW-DF2 its top was over 0.1 eV lower (about 14% of a typical barrier) in 24, and that much higher in 11. Only 10 of the lower ones were converged saddles that lead to the products, and those were at most 0.5 eV lower.", "As a test of the program alone, VASP made r²SCAN+rVV10 single points on the same structures for 1099 steps of smaller fragments without spin. Its barriers differed from our DFT code's by a mean 0.004 eV (0.6% of their mean size), and by at most 0.03."], "outcome": "The top is a saddle that was converged on DFT's forces, with a negative curvature along its mode. DFT relaxations from its two sides gave the structures before and after it. Those could stop at 0.05 eV/Å, so either may be a shelf and no true minimum.", "top_above_the_reactants_eV": {"rev-vdW-DF2": 0.55, "r²SCAN+rVV10": 0.58, "optB88-vdW": 0.64, "RPBE": 0.68, "range": "0.13 eV, 21% of their mean size (0.09 eV without RPBE)"}, "top_above_the_free_molecule_eV": {"rev-vdW-DF2": -4.03, "r²SCAN+rVV10": -4.62, "optB88-vdW": -3.97, "RPBE": 0.06, "range": "4.68 eV, 148% of their mean size (0.65 eV without RPBE)", "signs": "differ, but only by RPBE's"}, "reaction_energy_eV": {"rev-vdW-DF2": -0.68, "r²SCAN+rVV10": -0.81, "optB88-vdW": -0.56, "RPBE": -0.55, "range": "0.26 eV, 40% of their mean size (0.25 eV without RPBE)", "signs": "agree"}, "rates": {"about": "By transition-state theory, at kT/h over the highest in free energy of the top and the two sides, with no tunnelling, diffusion or count of equivalent paths. Where two fragments meet, a constant is per site, and is to be multiplied by both coverages. The adsorbate's atoms vibrate harmonically on a rigid slab, with imaginary modes and those under 50 cm⁻¹ raised to that, which understates the entropy of what is loosely bound.", "°C": [200, 300, 400], "forward": {"rev-vdW-DF2_zero_point_change_to_the_top_eV": -0.16, "rev-vdW-DF2_prefactor_over_the_top_at_300_°C_per_s": "5.0e+12", "log10_rate_constant_per_s": {"rev-vdW-DF2": [8.5, 9.3, 9.8], "r²SCAN+rVV10": [8.1, 9.0, 9.6], "optB88-vdW": [7.5, 8.5, 9.2], "RPBE": [7.1, 8.2, 8.9], "range": [1.4, 1.1, 0.9], "range_without_RPBE": [1.0, 0.8, 0.6]}}, "backward": {"rev-vdW-DF2_zero_point_change_to_the_top_eV": 0.0, "rev-vdW-DF2_prefactor_over_the_top_at_300_°C_per_s": "2.3e+13", "log10_rate_constant_per_s": {"rev-vdW-DF2": [0.2, 2.5, 4.2], "r²SCAN+rVV10": [-1.5, 1.1, 3.0], "optB88-vdW": [0.5, 2.8, 4.4], "RPBE": [0.2, 2.6, 4.2], "range": [2.0, 1.7, 1.4], "range_without_RPBE": [2.0, 1.7, 1.4]}}, "from_the_gas": {"about": "Of an ideal gas that is trapped at every collision, and then either leaves or takes this step, on 15 sites a nm².", "collisions_per_site_and_s_at_10_Pa": [4000.0, 3600.0, 3300.0], "log10_chance_per_collision": {"rev-vdW-DF2": [0.0, 0.0, 0.0], "r²SCAN+rVV10": [0.0, 0.0, 0.0], "optB88-vdW": [0.0, 0.0, 0.0], "RPBE": [-9.7, -9.9, -9.9], "range": [9.7, 9.9, 9.9], "range_without_RPBE": [0.0, 0.0, 0.0]}}}, "in_rev-vdW-DF2": {"apart": {"W((CH3)3CN)2(N(CH3)2)2*": "W to 4 W; N to 1 W (×3)", "W(CH3C(CH2)(CH3)N)((CH3)3CN)(N(CH3)2)2*": "W to 4 W; C to 2 W; H to 1 W; N to 1 W (×3)", "H*": "H to 3 W"}, "along_the_path": {"before": {"eV_against_the_top_on_the_structures_mesh": -0.57, "parting_C25–H27_Å": 1.12, "bonded": "W to 4 W; N to 1 W (×3)"}, "top": {"eV_against_the_top_on_the_structures_mesh": 0.0, "parting_C25–H27_Å": 1.51, "bonded": "W to 4 W; N to 1 W (×3); C to 1 W; H to 1 W"}, "after": {"eV_against_the_top_on_the_structures_mesh": -0.96, "parting_C25–H27_Å": 2.86, "bonded": "W to 4 W; N to 1 W (×3); C to 2 W; H to 1 W; H to 3 W"}}, "at_the_top": {"bonds_to_the_slab_Å": {"W1–W(s)": [2.65, 2.83, 2.87, 3.23], "N15–W(s)": [1.98], "C25–W(s)": [2.4], "H27–W(s)": [1.83], "N29–W(s)": [2.0], "N34–W(s)": [2.18]}, "own_bonds_Å": {"C2–C6": 1.53, "C6–C7": 1.53, "C6–C11": 1.54, "W1–N15": 2.0, "C6–N15": 1.49, "C16–C20": 1.54, "C20–C21": 1.54, "C20–C25": 1.54, "W1–N29": 2.02, "C20–N29": 1.49, "W1–N34": 2.43, "C30–N34": 1.47, "N34–C35": 1.47, "W1–N43": 2.0, "C39–N43": 1.46, "N43–C44": 1.45}, "bader_charge_e": -1.55, "bader_charges_e": {"W1": 1.47, "C2": 0.01, "C6": 0.35, "C7": -0.03, "C11": 0.01, "N15": -1.17, "C16": 0.03, "C20": 0.36, "C21": 0.02, "C25": -0.23, "N29": -1.17, "C30": 0.3, "N34": -1.1, "C35": 0.31, "C39": 0.33, "N43": -1.09, "C44": 0.34}, "work_function_eV": {"clean": 5.04, "with_it": 3.76}, "d_band_centre_of_the_bonded_atoms_when_clean_eV": 0.01, "largest_move_of_a_slab_atom_Å": 0.24, "wavenumbers_cm-1": "1132i 57 64 68 84 90 100 108 126 127 138 150 163 177 188 193 205 212 218 229 236 244 250 261 263 271 277 284 287 292 294 315 329 335 348 371 380 392 402 410 417 475 491 504 505 520 527 550 589 619 726 780 792 874 878 890 893 896 909 926 933 941 960 979 992 1005 1008 1024 1050 1052 1062 1094 1098 1101 1130 1131 1135 1150 1168 1179 1181 1198 1221 1292 1321 1327 1347 1347 1351 1368 1372 1373 1376 1380 1390 1394 1399 1400 1410 1418 1423 1424 1427 1431 1435 1438 1440 1443 1445 1455 1457 1726 2712 2761 2789 2807 2833 2851 2870 2878 2896 2901 2909 2913 2943 2949 2952 2954 2958 2967 2968 2975 3005 3010 3014 3015 3023 3025 3061 3073 3074", "structure_Å": "W1 0.00 0.00 2.27; C2 -3.14 -2.85 3.27; H3 -3.81 -2.01 3.52; H4 -3.29 -3.65 4.02; H5 -3.48 -3.25 2.30; C6 -1.67 -2.44 3.24; C7 -0.82 -3.69 2.98; H8 0.21 -3.41 2.74; H9 -0.81 -4.38 3.84; H10 -1.26 -4.27 2.14; C11 -1.30 -1.85 4.61; H12 -1.47 -2.59 5.40; H13 -0.24 -1.55 4.64; H14 -1.93 -0.97 4.83; N15 -1.36 -1.46 2.15; C16 2.65 -1.14 4.53; H17 2.85 -0.06 4.51; H18 1.68 -1.31 5.02; H19 3.42 -1.62 5.15; C20 2.68 -1.74 3.12; C21 2.59 -3.27 3.30; H22 3.55 -3.66 3.68; H23 2.38 -3.80 2.34; H24 1.80 -3.55 4.00; C25 4.04 -1.38 2.49; H26 4.15 -0.28 2.44; H27 4.29 -2.51 1.51; H28 4.86 -1.75 3.11; N29 1.59 -1.24 2.23; C30 -3.20 0.82 3.07; H31 -3.05 0.83 4.17; H32 -4.10 1.45 2.85; H33 -3.41 -0.20 2.74; N34 -2.02 1.35 2.37; C35 -1.83 2.72 2.88; H36 -1.87 2.73 3.99; H37 -0.87 3.14 2.55; H38 -2.65 3.39 2.54; C39 1.99 2.04 3.49; H40 1.75 3.10 3.27; H41 2.62 1.67 2.66; H42 2.59 2.01 4.42; N43 0.78 1.25 3.62; C44 0.18 1.45 4.92; H45 0.06 2.53 5.15; H46 -0.81 0.97 4.99; H47 0.81 1.01 5.72; W(s) -1.35 -1.43 0.18; W(s) -2.13 1.25 0.19; W(s) 1.47 -1.32 0.24; W(s) 0.56 1.27 0.00; W(s) 4.22 -1.37 0.09"}}, "notes": ["Whatever has over nine atoms other than H is in a wider cell than the rest. Each energy is taken against its own cell's clean slab."], "run_times": ["a search for a fragment's poses with the learned potential PET-MAD (147 atoms): 3,615 s on 16 vCPUs (Intel Xeon).", "a search for a step's saddles with the learned potential PET-MAD (147 atoms): 991 s on 16 vCPUs (AMD EPYC).", "rev-vdW-DF2 search for a saddle and its ends in our DFT code, with the learned potential PET-MAD choosing the steps, 2 runs (147 atoms): 2,808 to 5,350 s each on 16 vCPUs (Intel Xeon).", "rev-vdW-DF2 relaxation of a slab in our DFT code (100 atoms): 89 s on 16 vCPUs (AMD EPYC).", "rev-vdW-DF2 single point on a slab in our DFT code, with a search for lower electronic states, 3 runs (100 to 147 atoms): 66 to 1,211 s each on 16 vCPUs (AMD EPYC, Intel Xeon).", "r²SCAN+rVV10 single point on a slab in our DFT code, with a search for lower electronic states, 2 runs (100 to 147 atoms): 385 to 460 s each on 16 vCPUs (AMD EPYC, Intel Xeon).", "optB88-vdW single point on a slab in our DFT code, with a search for lower electronic states, 2 runs (100 to 147 atoms): 130 to 258 s each on 16 vCPUs (AMD EPYC, Intel Xeon).", "RPBE single point on a slab in our DFT code, with a search for lower electronic states, 2 runs (100 to 147 atoms): 159 to 284 s each on 16 vCPUs (Intel Xeon).", "searches for saddles and their ends with a learned potential, and not DFT (147 atoms): 19 s on one shared H100.", "rev-vdW-DF2 force constants of an adsorbate by finite differences in our DFT code, 8 runs (147 atoms): 1,267 to 4,355 s each on 16 vCPUs (AMD EPYC, Intel Xeon)."]}